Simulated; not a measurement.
{"formula": "Zn3BeS4", "space_group": "I-42m", "property": "point defect", "of": {"defect": "Zn on S's site"}, "method": {"name": "r²SCAN supercell at one k-point, searched from several starting structures in PBEsol, corrected for its size, and set against HSE06's band edges", "program": "VASP 6.6.1, with our DFT code for the band edges and the permittivity, and pydefect 0.10.1 for the correction", "known_error": "This sort of defect wasn't checked systematically, but donors' levels deeper than 0.1 eV were 0.4 eV from measured ones on average, and anion vacancies' 0.6 eV; formation energies were 0.5 eV off for Schottky and Frenkel pairs, nearly all in halides, and a like calculation of neutral oxygen vacancies was 0.8 eV off."}, "notes": ["Charges from +2 to −4 were calculated, in a supercell of 48 atoms whose images lie 9.8 Å apart. There, at one mean-value k-point, away from Γ, VASP relaxed 19 defect structures with PBEsol, and then, with r²SCAN, the best at each charge that the defect held. A relaxation stops, often at its first step in the second functional, once it is predicted to gain under 4 meV more in the first or 8 meV in the second, and that gain is counted. One that runs out of steps may have up to 50 meV left. The size correction (after Kumagai and Oba) uses a static permittivity of 8.2 to 8.3 by axis.", "The remaining notes are on the crystal's structure and ground state.", "The gap in r²SCAN is typically 20 to 30% too narrow, by our tests."], "caution": "Some of these results are doubtful; see the notes after them.", "structure": {"cell": {"a": 5.262, "c": 10.485}, "sites": [["Zn", "2a", 0, 0, 0], ["Zn", "4d", 0, 0.5, 0.25], ["Be", "2b", 0, 0, 0.5], ["S", "8i", 0.2329, 0.2329, 0.382]], "relaxed_in": "r²SCAN", "starting_structure": "a calculated one from the Alexandria database"}, "values": {"host_band_gap_eV": 4.0, "stable_charges": [2, 1, 0, -1, -2], "transition_levels": [{"charges": "+2/+1", "above_valence_band_eV": 1.85, "below_conduction_band_eV": 2.15}, {"charges": "+1/0", "above_valence_band_eV": 2.15, "below_conduction_band_eV": 1.85}, {"charges": "0/-1", "above_valence_band_eV": 2.88, "below_conduction_band_eV": 1.12}, {"charges": "-1/-2", "above_valence_band_eV": 3.75, "below_conduction_band_eV": 0.25}], "formation_energy_with_fermi_level_at_valence_band_top_eV": {"+2": -0.66, "+1": 1.19, "0": 3.34, "-1": 6.22, "-2": 9.97, "-3": 14.87}, "formation_energy_with_fermi_level_in_mid_gap_eV": 3.19, "growth_for_these_energies": {"favours_the_defect": "most", "chemical_potentials_from_elements_at_0_K_eV": {"Zn": 0.0, "S": -1.96}, "in_equilibrium_with": ["the phases into which the crystal would decompose, in its place", "elemental Zn", "solid BeS from the Materials Project"]}, "opposite_growth": {"chemical_potentials_from_elements_at_0_K_eV": {"Zn": -1.96, "S": 0.0}, "in_equilibrium_with": ["the phases into which the crystal would decompose, in its place", "elemental S", "solid BeS from the Materials Project"], "adds_to_formation_energy_eV": 3.93}, "unpaired_electrons": {"+2": 0, "+1": 1, "0": 0, "-1": 1, "-2": 0}, "capture_of_a_carrier": {"charge_before": 0, "captures": "hole", "zero_phonon_line_eV": 2.15, "relaxation_energy_eV": 0.8, "mean_phonon_energy_meV": 27, "huang_rhys_factor": null, "classical_barrier_to_nonradiative_capture_eV": 0.57, "emission_peak_if_radiative_eV": 1.35, "emission_width_at_300_K_eV": 0.5}}, "ground_state": {"method": "r²SCAN", "program": "our DFT code", "energy_above_hull_meV_per_atom": 12, "magnetic_order": "none"}, "notes_on_the_results": {"notes": ["Aligned by the mean electrostatic potential, HSE06's valence-band top lies 0.46 eV below r²SCAN's, and its conduction-band bottom 0.16 eV above r²SCAN's, whose gap is 3.38 eV with the supercell's settings. Unless it is said below, a deep level stays put while those edges move, so its depth changes by that edge's shift.", "At a charge of −2, it has 1 Be at 2.10 Å and 3 Zn at 2.33 to 2.38 Å, where S had 1 Be at 2.13 Å and 3 Zn at 2.33 Å, and lies 0.5 Å off the site, and one Zn atom has moved 0.9 Å off its site. At a charge of −1, with one unpaired electron and 71% of the atoms' spin on two Zn and one Be, it has 1 Be at 2.22 Å and 3 Zn at 2.31 to 2.44 Å, where S had 1 Be at 2.13 Å and 3 Zn at 2.33 Å, and lies 0.4 Å off the site. At a charge of 0, it has 1 Be at 2.28 Å and 3 Zn at 2.45 Å, where S had 1 Be at 2.13 Å and 3 Zn at 2.33 Å. At a charge of +1, with one unpaired electron and 67% of the atoms' spin on two Zn and one Be, it has 1 Be at 2.43 Å and 3 Zn at 2.44 to 2.71 Å, where S had 1 Be at 2.13 Å and 3 Zn at 2.33 Å. At a charge of +2, it has 1 Be at 2.64 Å and 3 Zn at 2.70 to 2.77 Å, where S had 1 Be at 2.13 Å and 3 Zn at 2.33 Å.", "These energies put the crystal 12 meV per atom above its competing phases of other formulas, which is within the functional's error, so it is taken as level with them, which narrows the chemical potentials' range or fixes them.", "At a charge of 0 the defect can capture a hole from the valence-band top, which frees 2.15 eV. The atoms then move, by 10.5 amu^½ Å in mass-weighted distance, and give 0.80 eV to phonons, so the emission peaks at 1.35 eV. Of that relaxation, 0.14 eV is the correction for the cell's size, mostly for the ions' polarisation beyond it. The motion and its forces are only those within the cell. By the forces that set off that motion, the phonons' mean energy is 27 meV, and so the Huang–Rhys factor is 29. That makes the band 0.35 eV wide at half its height in the cold, and 0.50 eV at 300 K. The two states' parabolas cross 0.57 eV up, which is the classical barrier to capture without light. Any error in HSE06's gap passes into these energies. Stiff modes rule the phonons' mean energy, and far softer ones the atoms' motion, so that Huang–Rhys factor can't be trusted. In our tests in GaN, this method's emission peaks were 0.15 to 0.9 eV too low.", "That near the conduction-band bottom, and at so high a charge, (−1/−2) may not lie in the gap at all, given the error of the correction for the cell's size.", "With the Fermi level at the valence-band top, the formation energy is 20.38 eV at a charge of −4. By these runs that charge is never stable, and in a larger cell the defect may not keep it.", "With the Fermi level less than 0.33 eV above the valence-band top its energy is below zero, so it would form until it had pushed the Fermi level back.", "The size correction reaches 2.5 eV, so the energy at a charge of −3 is less sure. Only the nearest neighbours are listed, so longer bonds may be left out. HSE06 often makes so wide a gap too narrow, by a few tenths of an eV or, in the widest, by over 2 eV, so levels may lie further from one edge or both than is given, and one just inside the true gap may be missed. The edges' error also passes into the formation energies of charged states, and of those with a shallow or localised carrier."]}, "run_times": {"this_property": ["Our DFT code, r²SCAN single point (8 atoms, 75 k-points): 5 s on 4 vCPUs (AMD EPYC).", "Our DFT code, HSE06 single point with band energies (8 atoms, 32 k-points, bands at 1 k-point): 16 s on 16 vCPUs (AMD EPYC).", "Our DFT code, r²SCAN single point with band energies (8 atoms, 147 k-points, bands at 4 k-points): 6 s on 4 vCPUs (AMD EPYC).", "Our DFT code, r²SCAN DFPT Γ-point phonons, permittivity and Born charges with their ground state (8 atoms, 75 k-points, further k-points of its own for the field's response): 39 s on 4 vCPUs (AMD EPYC).", "pydefect, finite-size charge corrections, 24 runs: 1 to 3 s each on 4 vCPUs (AMD EPYC), summing to 61 s.", "Its runs, timed or not, include those on the perfect crystal, and any on an element, but not those behind its hull of competing phases."]}}